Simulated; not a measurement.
{"formula": "Co2N", "space_group": "Pnnm", "property": "phonon-limited electrical resistivity", "method": {"name": "An attempt at harmonic phonons and their coupling to the electrons by linear response in r²SCAN, without spin–orbit coupling, and then at the Boltzmann equation, whose result our own script scales to the converged plasma energy", "program": "dft", "known_error": "In our tests it gave 0.35 to 1.6 times the measured resistivities of 37 compounds, and typically 0.85 times."}, "notes": ["Spin fluctuations are left out, and if they are strong here they would add to the resistivity.", "The remaining notes are on the crystal's structure and ground state.", "r²SCAN can give a metal moments that are too large, or that the real one lacks, and can choose the wrong order.", "r²SCAN puts the magnetic metals Cr, Fe and Co too low in energy beside many of their compounds, so this crystal's energy above the hull may be too high."], "caution": "Some of these results are doubtful; see the notes after them.", "values": {"resistivity_300K_microohm_cm": null}, "structure": {"cell": {"a": 4.297, "b": 4.575, "c": 2.796}, "sites": [["Co", "4g", 0.2603, 0.3274, 0], ["N", "2a", 0, 0, 0]], "relaxed_in": "r²SCAN", "starting_structure": "a measured one from the Crystallography Open Database"}, "ground_state": {"method": "r²SCAN", "program": "dft", "energy_above_hull_meV_per_atom": 197, "magnetic_order": "antiferromagnetic"}, "notes_on_the_results": {"notes": ["No value is given. The ground state has moments, which a run in PBEsol didn't keep, and this calculation is of the crystal without them.", "The run for the linear response has 3.1 times as many states at the Fermi level as the ground state's, so its coupling could be that of another state. Relaxed again, its volume is 3.0% smaller and its cell's proportions change by 2%. The run's numbers follow all the same. They may be far off.", "The DFT code relaxed the crystal again in r²SCAN, where its volume is 3.0% smaller and its cell's proportions change by 2%. Linear response gave its harmonic phonons and their coupling to the electrons, on a mesh that stands for a supercell 11 Å wide. The electrons' smearing of 0.4 eV, with which the phonons were calculated, can hide a weak charge-density wave. For the sums over the Fermi surface, the phonons and their coupling were interpolated onto a much denser mesh.", "By the Boltzmann equation, phonons give a perfect crystal 35.8 μΩ cm at 300 K, as the inverse of its mean conductivity. It is 29.5 along a, 30.6 along b and 58.3 along c.", "Carriers, in r²SCAN: a plasma energy of 3.72 eV, 0.93 states per eV per atom at the Fermi level, and a root mean square speed of 0.22 × 10⁶ m/s. The plasma energy is a root mean square over directions. It is 3.99 along a, 4.14 along b and 2.93 along c. The density of states is averaged over much less than 0.1 eV, and a mean over that range differs from it.", "Scattering: λ = 0.59, and λ_tr = 0.53 with each collision counted by how much it turns the current. Half of λ_tr comes from phonons under 19.3 meV. The lifetime, by Drude's formula, is 9.85 fs.", "In μΩ cm, the resistivity is 1207 λ_tr over the square of the plasma energy in eV, times 0.90 for how fully 300 K excites the phonons, and times 0.86 for the rest: the current favours the states that scatter least, and the bands change within kT of the Fermi level. With only the temperature and the phonons' excitation changed, as in Ziman's formula, it rises by 0.394% per K at 300 K, and falls to 4.7 μΩ cm at 77 K, where that formula errs high. Half of the resistivity at 77 K comes from phonons under 15.4 meV.", "The mean free path, weighted by the current, is 3.35 nm. A square wire 8 nm wide along b, the best of three directions at right angles, would have 41.0 μΩ cm, if its walls scatter every electron diffusely. Wires in other directions may differ: in our two tests on cubic metals, they gave up to 7% more in NiAl, and about twice as much in ReO₃.", "By Drude's formula, the resistivity is scaled from the plasma energy on the Fermi surface's mesh to the converged one. The mean free path isn't scaled, and its change with the mesh isn't given. With an eighth of the points on the mesh for the Fermi surface, the resistivity comes out within 1%, and the wire's differs by under 1%. The full mesh's density of states is within 3% of the converged one. The phonons' own mesh wasn't refined. At q = (0, 0.5, 0), q = (0, 0.5, 0.5), q = (0.5, 0, 0), q = (0.5, 0, 0.5), q = (0.5, 0.5, 0) and q = (0.5, 0.5, 0.5) in the reciprocal axes of the cell that is given, where a distortion would double the primitive cell, the phonons are merely interpolated, so an instability there could be missed.", "The remaining notes are on the crystal's structure and ground state.", "In its magnetic order, a distortion shifts atoms by up to 0.01 Å, which is averaged out in the structure that is given."]}, "run_times": {"this_property": ["r²SCAN single point, 2 runs (6 atoms): 5 s (160 k-points) and 10 s (1,620 k-points) on 4 vCPUs (AMD EPYC).", "r²SCAN relaxation (6 atoms, 648 k-points, 8 steps): 18 s on 4 vCPUs (AMD EPYC).", "r²SCAN DFPT electron–phonon coupling with its ground state, Boltzmann resistivity and Eliashberg equations (6 atoms, 972 k-points, 36-point q-mesh, 18,432-point fine k- and q-mesh): 2.1 h on 60 vCPUs (Intel Xeon).", "Together these used 127 vCPU-hours."]}}